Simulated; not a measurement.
{"formula": "Mg2Rh3Sb", "space_group": "P-3m1", "property": "Bader charges", "method": {"name": "r²SCAN, with Bader's analysis of the density", "program": "our DFT code", "known_error": "In our tests on over 100 crystals, our DFT code's and VASP's mean charges of an element differed by 0.01 e in the median, and by about 0.3 e at most, in perchlorates, where our DFT code's match a calculation with all the electrons."}, "notes": ["Sites are numbered by element in the order of the structure's list, and are given only where an element's atoms differ by 0.05 e or more.", "A Bader charge is not an oxidation state: in a salt it's usually smaller, and in an alloy it also counts how the atoms share the space.", "Our own script averages the atoms' charges, and gives any maximum of the density on a bond between two like atoms of a non-metal or metalloid to those atoms.", "Electrons between the atoms, as in an electride, count as an atom's unless the density has a maximum there.", "The values leave out spin–orbit coupling."], "structure": {"cell": {"a": 4.424, "c": 5.396}, "sites": [["Mg", "2d", "1/3", "2/3", 0.1518], ["Rh", "1a", 0, 0, 0], ["Rh", "2d", "1/3", "2/3", 0.6573], ["Sb", "1b", 0, 0, 0.5]], "relaxed_in": "r²SCAN", "starting_structure": "a calculated one from the Open Quantum Materials Database"}, "values": {"mean_charges_e": {"Mg": 1.6, "Rh": -1.18, "Sb": 0.34}, "charges_of_unlike_sites_e": {"Rh1": -1.35, "Rh2": -1.1}, "mean_basin_volumes_Å3": {"Mg": 5.1, "Rh": 21.2, "Sb": 17.7}}, "ground_state": {"method": "r²SCAN", "program": "our DFT code", "energy_above_hull_meV_per_atom": 0, "magnetic_order": "none"}, "run_times": {"this_property": ["Our DFT code, r²SCAN single point with Bader charges (6 atoms, 972 k-points): 16 s on 4 vCPUs (AMD EPYC)."]}}